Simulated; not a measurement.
{"material": "In₀.₀₆₂₅Al₀.₆₈₇₅Ga₀.₂₅Sb/Cd₀.₃₇₅Mg₀.₆₂₅Se₀.₆₂₅Te₀.₃₇₅ on InAs(110)", "family": "junctions between semiconductors of different families", "design": {"substrate": "InAs", "face": "110", "first": "In0.0625Al0.6875Ga0.25Sb", "second": "Cd0.375Mg0.625Se0.625Te0.375"}, "junction": "In₀.₀₆₂₅Al₀.₆₈₇₅Ga₀.₂₅Sb/Cd₀.₃₇₅Mg₀.₆₂₅Se₀.₆₂₅Te₀.₃₇₅ on InAs(110)", "substrate": "InAs", "face": "110", "method": "VASP. Each layer is strained to the substrate's lattice and relaxed in r²SCAN+rVV10. Its band edges are HSE06's, plus the shift that spin–orbit coupling gives the valence edge in r²SCAN. A superlattice of the two, relaxed in r²SCAN, lines them up. An alloy's conduction edge is the centre of its lowest unfolded valley. Its valence edge comes from the centre of its cell's three top levels, split again by the standard three-band formula, with its parents' calculated splitting under this strain and the cell's own strength of spin–orbit coupling.", "check_against_measurements": {"summary": "Against 14 measured junctions between families, the barrier for holes missed by 0.38 eV on average and by up to 0.75. Ten have germanium or its tin alloy as one side, six of them from one laboratory, and all ten steps came out too large in size. Only two join a III–V to a II–VI, and both came out about 0.2 eV too small. The other two, with silicon and copper chloride, came out 0.6 eV too small, and silicon-rich layers were left out of these rules after that was seen. Ten were measured on (001), where the offset depends on the interface's make-up, and all were calculated on (110). Barriers for electrons missed by 0.34 on average, their changes were no better than predicting none, and the gaps weren't scored.", "properties": {"barrier for holes": {"bar": "missed, with values 0.38 eV off on average against a bar of 0.34, though its error in a change is 0.17 where predicting no change has 0.49", "least_change_taken_as_resolved": "0.65 eV"}}, "failed": {"barrier for electrons": "an error in a change of 0.34 eV, against a bar of 0.17 and 0.33 for predicting no change"}}, "limits": "The atoms are at rest and the interfaces abrupt. Each layer is taken as coherent and uniform, whether or not it could be grown so. This method's gaps are mostly too small, by up to about 0.3 eV in cubic III–V compounds, 0.5 in cubic II–VI ones and 0.9 in ZnO, so it can close a narrow gap that is really open. Real interfaces between families mix and dope each other, which is left out. Against the centre of the top levels in cells of 256 atoms, in r²SCAN without spin–orbit coupling, an alloy's valence edge was mostly within 0.04 eV, but up to 0.12 too low in alloys of very unlike anions, whose highest, partly localised level lay up to 0.18 above it. The small cell also mixes the valleys, so the conduction edge can lie 0.3 eV above the cell's lowest level, and is then uncertain by about 0.1.", "definition": "A barrier is the step in energy that a carrier meets in passing from the first layer into the second, as the mean of the superlattice's two interfaces. For electrons it is the second layer's conduction edge less the first's, and for holes the first layer's valence edge less the second's.", "barriers_eV": {"HSE06": {"electrons": -0.464, "holes": 1.404}, "HSE06 with spin–orbit coupling": {"electrons": -0.464, "holes": 1.429}}, "alignment_as_calculated": "of type II, with electrons in the second layer and holes in the first, whose edges lie 0.74 eV apart, though its smaller barrier is near enough to zero for the method's error to change the type", "first_layer": {"material": "In0.0625Al0.6875Ga0.25Sb", "cell": "one special quasirandom structure of 32 atoms", "unstrained_a_by_Vegards_law_A": 6.173, "mean_strain_in_plane_percent": -1.41, "strain_along_growth_axis_percent": 0.93, "mean_tensile_stress_in_plane_GPa": -1.7, "mean_bond_lengths_A": {"Al–Sb": 2.652, "Ga–Sb": 2.641, "In–Sb": 2.767}, "band_gap_eV": {"HSE06": 1.398, "HSE06 with spin–orbit coupling": 1.206}, "HSE06_valleys_above_conduction_edge_eV": {"Δ": [0.13, 0.14, 0.0], "X": [0.2, 0.22, 0.02], "L": [0.27, 0.25, 0.03, 0.03], "Γ": [0.33]}, "splitting_of_top_two_valence_bands_from_its_parents_under_this_strain_eV": 0.113, "small_cells_own_highest_level_above_the_valence_edge_eV": -0.002, "structure_before_relaxing": {"cell_A": [[8.607, 0.0, 0.0], [0.0, 12.172, 0.0], [0.0, 0.0, 8.805]], "symbols": ["Al", "Sb", "Al", "Sb", "Al", "Sb", "Ga", "Sb", "Al", "Sb", "Al", "Sb", "Ga", "Sb", "In", "Sb", "Al", "Sb", "Al", "Sb", "Ga", "Sb", "Al", "Sb", "Al", "Sb", "Al", "Sb", "Ga", "Sb", "Al", "Sb"], "positions_A": [[0.0, 0.0, 1.101], [0.0, 1.522, 3.302], [2.152, 3.043, 3.302], [2.152, 4.564, 1.101], [0.0, 0.0, 5.503], [0.0, 1.522, 7.704], [2.152, 3.043, 7.704], [2.152, 4.564, 5.503], [0.0, 6.086, 1.101], [0.0, 7.608, 3.302], [2.152, 9.129, 3.302], [2.152, 10.65, 1.101], [0.0, 6.086, 5.503], [0.0, 7.608, 7.704], [2.152, 9.129, 7.704], [2.152, 10.65, 5.503], [4.303, 0.0, 1.101], [4.303, 1.522, 3.302], [6.455, 3.043, 3.302], [6.455, 4.564, 1.101], [4.303, 0.0, 5.503], [4.303, 1.522, 7.704], [6.455, 3.043, 7.704], [6.455, 4.564, 5.503], [4.303, 6.086, 1.101], [4.303, 7.608, 3.302], [6.455, 9.129, 3.302], [6.455, 10.65, 1.101], [4.303, 6.086, 5.503], [4.303, 7.608, 7.704], [6.455, 9.129, 7.704], [6.455, 10.65, 5.503]]}, "structure_after_relaxing": {"cell_A": [[8.607, 0.0, 0.0], [0.0, 12.172, 0.0], [0.0, 0.0, 8.811]], "symbols": ["Al", "Sb", "Al", "Sb", "Al", "Sb", "Ga", "Sb", "Al", "Sb", "Al", "Sb", "Ga", "Sb", "In", "Sb", "Al", "Sb", "Al", "Sb", "Ga", "Sb", "Al", "Sb", "Al", "Sb", "Al", "Sb", "Ga", "Sb", "Al", "Sb"], "positions_A": [[-0.014, 0.033, 1.113], [-0.01, 1.534, 3.306], [2.154, 3.058, 3.308], [2.153, 4.542, 1.091], [-0.015, 0.039, 5.498], [0.009, 1.521, 7.709], [2.156, 3.056, 7.701], [2.152, 4.56, 5.514], [-0.01, 6.072, 1.112], [0.0, 7.587, 3.316], [2.155, 9.129, 3.314], [2.152, 10.705, 1.191], [-0.008, 6.074, 5.496], [-0.08, 7.522, 7.699], [2.154, 9.147, 7.704], [2.157, 10.72, 5.424], [4.318, 0.032, 1.112], [4.315, 1.529, 3.314], [6.454, 3.061, 3.308], [6.453, 4.529, 1.108], [4.315, 0.037, 5.495], [4.297, 1.514, 7.698], [6.455, 3.056, 7.702], [6.456, 4.548, 5.497], [4.312, 6.072, 1.112], [4.304, 7.583, 3.314], [6.452, 9.136, 3.312], [6.455, 10.632, 1.099], [4.312, 6.072, 5.496], [4.382, 7.518, 7.701], [6.451, 9.139, 7.7], [6.446, 10.651, 5.508]]}}, "second_layer": {"material": "Cd0.375Mg0.625Se0.625Te0.375", "cell": "one special quasirandom structure of 32 atoms", "unstrained_a_by_Vegards_law_A": 6.181, "mean_strain_in_plane_percent": -1.54, "strain_along_growth_axis_percent": 1.35, "mean_tensile_stress_in_plane_GPa": -1.1, "mean_bond_lengths_A": {"Cd–Se": 2.655, "Cd–Te": 2.789, "Mg–Se": 2.572, "Mg–Te": 2.756}, "band_gap_eV": {"HSE06": 2.337, "HSE06 with spin–orbit coupling": 2.171}, "HSE06_valleys_above_conduction_edge_eV": {"Γ": [0.0], "X": [1.22, 1.22, 1.14], "L": [1.49, 1.44, 1.26, 1.3], "Δ": [1.35, 1.36, 1.29]}, "splitting_of_top_two_valence_bands_from_its_parents_under_this_strain_eV": 0.095, "small_cells_own_highest_level_above_the_valence_edge_eV": 0.003, "structure_before_relaxing": {"cell_A": [[8.607, 0.0, 0.0], [0.0, 12.172, 0.0], [0.0, 0.0, 8.823]], "symbols": ["Cd", "Te", "Mg", "Se", "Mg", "Te", "Cd", "Te", "Cd", "Te", "Mg", "Te", "Cd", "Se", "Mg", "Se", "Mg", "Te", "Mg", "Se", "Mg", "Se", "Cd", "Se", "Cd", "Se", "Mg", "Se", "Mg", "Se", "Mg", "Se"], "positions_A": [[0.0, 0.0, 1.103], [0.0, 1.522, 3.309], [2.152, 3.043, 3.309], [2.152, 4.564, 1.103], [0.0, 0.0, 5.514], [0.0, 1.522, 7.72], [2.152, 3.043, 7.72], [2.152, 4.564, 5.514], [0.0, 6.086, 1.103], [0.0, 7.608, 3.309], [2.152, 9.129, 3.309], [2.152, 10.65, 1.103], [0.0, 6.086, 5.514], [0.0, 7.608, 7.72], [2.152, 9.129, 7.72], [2.152, 10.65, 5.514], [4.303, 0.0, 1.103], [4.303, 1.522, 3.309], [6.455, 3.043, 3.309], [6.455, 4.564, 1.103], [4.303, 0.0, 5.514], [4.303, 1.522, 7.72], [6.455, 3.043, 7.72], [6.455, 4.564, 5.514], [4.303, 6.086, 1.103], [4.303, 7.608, 3.309], [6.455, 9.129, 3.309], [6.455, 10.65, 1.103], [4.303, 6.086, 5.514], [4.303, 7.608, 7.72], [6.455, 9.129, 7.72], [6.455, 10.65, 5.514]]}, "structure_after_relaxing": {"cell_A": [[8.607, 0.0, 0.0], [0.0, 12.172, 0.0], [0.0, 0.0, 8.86]], "symbols": ["Cd", "Te", "Mg", "Se", "Mg", "Te", "Cd", "Te", "Cd", "Te", "Mg", "Te", "Cd", "Se", "Mg", "Se", "Mg", "Te", "Mg", "Se", "Mg", "Se", "Cd", "Se", "Cd", "Se", "Mg", "Se", "Mg", "Se", "Mg", "Se"], "positions_A": [[-0.104, -0.124, 1.139], [-0.038, 1.526, 3.384], [2.18, 3.13, 3.185], [2.191, 4.61, 1.097], [-0.001, -0.232, 5.513], [-0.039, 1.452, 7.704], [2.254, 3.026, 7.826], [2.228, 4.609, 5.523], [-0.011, 6.099, 1.019], [-0.04, 7.703, 3.317], [2.293, 9.152, 3.46], [2.23, 10.523, 1.074], [-0.1, 6.124, 5.621], [-0.039, 7.686, 7.751], [2.172, 8.994, 7.64], [2.193, 10.575, 5.594], [4.434, -0.007, 0.973], [4.344, 1.451, 3.32], [6.425, 3.254, 3.337], [6.415, 4.584, 1.115], [4.305, -0.098, 5.639], [4.343, 1.411, 7.723], [6.351, 3.139, 7.734], [6.355, 4.612, 5.525], [4.315, 6.213, 1.131], [4.347, 7.644, 3.393], [6.311, 9.278, 3.337], [6.359, 10.499, 1.068], [4.421, 6.258, 5.562], [4.343, 7.628, 7.722], [6.433, 9.118, 7.744], [6.413, 10.571, 5.582]]}}, "superlattice_before_relaxing": {"cell_A": [[8.607, 0.0, 0.0], [0.0, 12.172, 0.0], [0.0, 0.0, 35.341]], "symbols": ["Al", "Sb", "Al", "Sb", "Al", "Sb", "Ga", "Sb", "Al", "Sb", "Al", "Sb", "Ga", "Sb", "In", "Sb", "Al", "Sb", "Al", "Sb", "Ga", "Sb", "Al", "Sb", "Al", "Sb", "Al", "Sb", "Ga", "Sb", "Al", "Sb", "Al", "Sb", "Al", "Sb", "Al", "Sb", "Ga", "Sb", "Al", "Sb", "Al", "Sb", "Ga", "Sb", "In", "Sb", "Al", "Sb", "Al", "Sb", "Ga", "Sb", "Al", "Sb", "Al", "Sb", "Al", "Sb", "Ga", "Sb", "Al", "Sb", "Cd", "Te", "Mg", "Se", "Mg", "Te", "Cd", "Te", "Cd", "Te", "Mg", "Te", "Cd", "Se", "Mg", "Se", "Mg", "Te", "Mg", "Se", "Mg", "Se", "Cd", "Se", "Cd", "Se", "Mg", "Se", "Mg", "Se", "Mg", "Se", "Cd", "Te", "Mg", "Se", "Mg", "Te", "Cd", "Te", "Cd", "Te", "Mg", "Te", "Cd", "Se", "Mg", "Se", "Mg", "Te", "Mg", "Se", "Mg", "Se", "Cd", "Se", "Cd", "Se", "Mg", "Se", "Mg", "Se", "Mg", "Se"], "positions_A": [[8.593, 0.033, 1.113], [8.597, 1.534, 3.306], [2.154, 3.058, 3.308], [2.153, 4.542, 1.091], [8.592, 0.039, 5.498], [0.009, 1.521, 7.709], [2.156, 3.056, 7.701], [2.152, 4.56, 5.514], [8.597, 6.072, 1.112], [0.0, 7.587, 3.316], [2.155, 9.129, 3.314], [2.152, 10.705, 1.191], [8.599, 6.074, 5.496], [8.527, 7.522, 7.699], [2.154, 9.147, 7.704], [2.157, 10.72, 5.424], [4.318, 0.032, 1.112], [4.315, 1.529, 3.314], [6.454, 3.061, 3.308], [6.453, 4.529, 1.108], [4.315, 0.037, 5.495], [4.297, 1.514, 7.698], [6.455, 3.056, 7.702], [6.456, 4.548, 5.497], [4.312, 6.072, 1.112], [4.304, 7.583, 3.314], [6.452, 9.136, 3.312], [6.455, 10.632, 1.099], [4.312, 6.072, 5.496], [4.382, 7.518, 7.701], [6.451, 9.139, 7.7], [6.446, 10.651, 5.508], [8.593, 0.033, 9.923], [8.597, 1.534, 12.117], [2.154, 3.058, 12.118], [2.153, 4.542, 9.901], [8.592, 0.039, 14.309], [0.009, 1.521, 16.52], [2.156, 3.056, 16.512], [2.152, 4.56, 14.325], [8.597, 6.072, 9.923], [0.0, 7.587, 12.127], [2.155, 9.129, 12.125], [2.152, 10.705, 10.002], [8.599, 6.074, 14.307], [8.527, 7.522, 16.51], [2.154, 9.147, 16.515], [2.157, 10.72, 14.235], [4.318, 0.032, 9.922], [4.315, 1.529, 12.124], [6.454, 3.061, 12.119], [6.453, 4.529, 9.919], [4.315, 0.037, 14.306], [4.297, 1.514, 16.508], [6.455, 3.056, 16.513], [6.456, 4.548, 14.307], [4.312, 6.072, 9.923], [4.304, 7.583, 12.125], [6.452, 9.136, 12.123], [6.455, 10.632, 9.91], [4.312, 6.072, 14.307], [4.382, 7.518, 16.511], [6.451, 9.139, 16.511], [6.446, 10.651, 14.319], [8.503, 12.048, 18.761], [8.569, 1.526, 21.005], [2.18, 3.13, 20.806], [2.191, 4.61, 18.719], [8.605, 11.94, 23.135], [8.568, 1.452, 25.326], [2.254, 3.026, 25.447], [2.228, 4.609, 23.144], [8.596, 6.099, 18.641], [8.567, 7.703, 20.939], [2.293, 9.152, 21.082], [2.23, 10.523, 18.696], [8.507, 6.124, 23.242], [8.568, 7.686, 25.373], [2.172, 8.994, 25.261], [2.193, 10.575, 23.215], [4.434, 12.165, 18.594], [4.344, 1.451, 20.941], [6.425, 3.254, 20.958], [6.415, 4.584, 18.737], [4.305, 12.074, 23.26], [4.343, 1.411, 25.344], [6.351, 3.139, 25.356], [6.355, 4.612, 23.147], [4.315, 6.213, 18.752], [4.347, 7.644, 21.015], [6.311, 9.278, 20.958], [6.359, 10.499, 18.689], [4.421, 6.258, 23.183], [4.343, 7.628, 25.344], [6.433, 9.118, 25.366], [6.413, 10.571, 23.203], [8.503, 12.048, 27.62], [8.569, 1.526, 29.865], [2.18, 3.13, 29.666], [2.191, 4.61, 27.578], [8.605, 11.94, 31.994], [8.568, 1.452, 34.185], [2.254, 3.026, 34.307], [2.228, 4.609, 32.004], [8.596, 6.099, 27.5], [8.567, 7.703, 29.798], [2.293, 9.152, 29.941], [2.23, 10.523, 27.555], [8.507, 6.124, 32.102], [8.568, 7.686, 34.232], [2.172, 8.994, 34.121], [2.193, 10.575, 32.075], [4.434, 12.165, 27.454], [4.344, 1.451, 29.801], [6.425, 3.254, 29.818], [6.415, 4.584, 27.596], [4.305, 12.074, 32.12], [4.343, 1.411, 34.204], [6.351, 3.139, 34.215], [6.355, 4.612, 32.006], [4.315, 6.213, 27.612], [4.347, 7.644, 29.874], [6.311, 9.278, 29.818], [6.359, 10.499, 27.549], [4.421, 6.258, 32.043], [4.343, 7.628, 34.203], [6.433, 9.118, 34.225], [6.413, 10.571, 32.063]]}, "superlattice_after_relaxing": {"cell_A": [[8.607, 0.0, 0.0], [0.0, 12.172, 0.0], [0.0, 0.0, 35.341]], "symbols": ["Al", "Sb", "Al", "Sb", "Al", "Sb", "Ga", "Sb", "Al", "Sb", "Al", "Sb", "Ga", "Sb", "In", "Sb", "Al", "Sb", "Al", "Sb", "Ga", "Sb", "Al", "Sb", "Al", "Sb", "Al", "Sb", "Ga", "Sb", "Al", "Sb", "Al", "Sb", "Al", "Sb", "Al", "Sb", "Ga", "Sb", "Al", "Sb", "Al", "Sb", "Ga", "Sb", "In", "Sb", "Al", "Sb", "Al", "Sb", "Ga", "Sb", "Al", "Sb", "Al", "Sb", "Al", "Sb", "Ga", "Sb", "Al", "Sb", "Cd", "Te", "Mg", "Se", "Mg", "Te", "Cd", "Te", "Cd", "Te", "Mg", "Te", "Cd", "Se", "Mg", "Se", "Mg", "Te", "Mg", "Se", "Mg", "Se", "Cd", "Se", "Cd", "Se", "Mg", "Se", "Mg", "Se", "Mg", "Se", "Cd", "Te", "Mg", "Se", "Mg", "Te", "Cd", "Te", "Cd", "Te", "Mg", "Te", "Cd", "Se", "Mg", "Se", "Mg", "Te", "Mg", "Se", "Mg", "Se", "Cd", "Se", "Cd", "Se", "Mg", "Se", "Mg", "Se", "Mg", "Se"], "positions_A": [[8.604, 0.011, 1.182], [8.604, 1.7, 3.237], [2.157, 3.242, 3.312], [2.162, 4.741, 1.124], [8.589, 0.232, 5.456], [0.005, 1.689, 7.684], [2.156, 3.215, 7.72], [2.149, 4.706, 5.532], [8.604, 6.255, 1.08], [0.001, 7.763, 3.29], [2.16, 9.309, 3.28], [2.168, 10.701, 1.044], [8.595, 6.218, 5.449], [8.52, 7.687, 7.644], [2.153, 9.311, 7.663], [2.152, 10.904, 5.387], [4.308, 0.072, 1.086], [4.305, 1.69, 3.214], [6.449, 3.233, 3.247], [6.445, 4.742, 1.07], [4.315, 0.219, 5.428], [4.298, 1.678, 7.653], [6.452, 3.224, 7.7], [6.457, 4.68, 5.47], [4.307, 6.271, 1.072], [4.301, 7.753, 3.296], [6.446, 9.301, 3.34], [6.439, 10.694, 1.099], [4.314, 6.208, 5.456], [4.384, 7.68, 7.654], [6.447, 9.311, 7.696], [6.448, 10.836, 5.513], [8.59, 0.187, 9.881], [8.596, 1.694, 12.067], [2.15, 3.225, 12.125], [2.151, 4.718, 9.909], [8.575, 0.226, 14.268], [-0.025, 1.707, 16.461], [2.179, 3.141, 16.465], [2.145, 4.739, 14.335], [8.593, 6.247, 9.873], [0.0, 7.769, 12.068], [2.152, 9.319, 12.125], [2.151, 10.863, 9.974], [8.579, 6.248, 14.227], [8.487, 7.632, 16.447], [2.15, 9.174, 16.413], [2.156, 10.914, 14.248], [4.315, 0.191, 9.871], [4.309, 1.692, 12.068], [6.452, 3.218, 12.121], [6.449, 4.704, 9.92], [4.325, 0.235, 14.265], [4.32, 1.631, 16.497], [6.42, 3.218, 16.55], [6.454, 4.703, 14.323], [4.31, 6.251, 9.89], [4.297, 7.764, 12.092], [6.449, 9.308, 12.145], [6.451, 10.792, 9.918], [4.322, 6.233, 14.253], [4.405, 7.614, 16.485], [6.437, 9.261, 16.535], [6.44, 10.819, 14.357], [8.515, 12.176, 18.614], [8.56, 1.355, 21.077], [2.167, 2.928, 20.785], [2.175, 4.375, 18.654], [8.601, 11.734, 23.175], [8.573, 1.268, 25.35], [2.253, 2.864, 25.412], [2.243, 4.454, 23.109], [8.604, 5.93, 18.602], [8.568, 7.505, 20.942], [2.286, 8.946, 21.127], [2.19, 10.549, 18.874], [8.522, 5.971, 23.276], [8.566, 7.522, 25.418], [2.162, 8.833, 25.299], [2.196, 10.389, 23.249], [4.444, 12.092, 18.677], [4.351, 1.299, 21.061], [6.435, 3.07, 21.003], [6.425, 4.349, 18.732], [4.311, 11.892, 23.34], [4.344, 1.236, 25.409], [6.358, 2.964, 25.354], [6.362, 4.464, 23.162], [4.3, 6.033, 18.733], [4.355, 7.471, 21.024], [6.327, 9.088, 20.93], [6.425, 10.454, 18.676], [4.434, 6.11, 23.201], [4.343, 7.474, 25.368], [6.439, 8.966, 25.381], [6.408, 10.376, 23.193], [8.515, 11.899, 27.675], [8.565, 1.36, 29.934], [2.175, 2.953, 29.653], [2.188, 4.428, 27.569], [8.604, 11.742, 32.046], [8.587, 1.303, 34.214], [2.248, 2.961, 34.365], [2.247, 4.441, 31.975], [8.598, 5.936, 27.552], [8.565, 7.528, 29.868], [2.296, 8.962, 29.954], [2.236, 10.359, 27.593], [8.527, 5.932, 32.175], [8.593, 7.55, 34.33], [2.164, 8.978, 34.214], [2.201, 10.402, 32.071], [4.435, 12.01, 27.531], [4.343, 1.289, 29.88], [6.423, 3.091, 29.812], [6.417, 4.411, 27.6], [4.305, 11.906, 32.197], [4.325, 1.267, 34.288], [6.36, 3.034, 34.251], [6.359, 4.454, 31.983], [4.312, 6.038, 27.627], [4.351, 7.468, 29.904], [6.308, 9.098, 29.797], [6.364, 10.347, 27.559], [4.426, 6.088, 32.073], [4.322, 7.512, 34.267], [6.446, 9.019, 34.222], [6.404, 10.396, 32.033]]}, "run_times": ["r²SCAN+rVV10 relaxation of a strained layer in VASP, 2 runs (32 atoms): 1,791 to 2,682 s each on 16 vCPUs (AMD EPYC).", "r²SCAN and HSE06 levels of a strained layer in VASP, 2 runs (32 atoms): 1,020 to 1,623 s each on 16 vCPUs (Intel Xeon).", "r²SCAN levels of a strained layer, without and with spin–orbit coupling, in VASP, 2 runs (32 atoms): 596 to 678 s each on 16 vCPUs (AMD EPYC).", "r²SCAN relaxation of the superlattice in VASP (128 atoms): 2,448 s on 60 vCPUs (AMD EPYC)."]}